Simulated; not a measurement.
{"formula": "Ba3SiS5", "space_group": "Pnma", "property": "Seebeck coefficient against doping and temperature", "of": {"carriers": "electrons"}, "method": {"name": "Boltzmann equation at a constant relaxation time, on HSE06's bands with spin–orbit coupling, as our own script fitted them to its levels and r²SCAN's", "program": "The DFT code and BoltzTraP2 26.3.1", "known_error": "In our only tests with gaps over 1 eV in r²SCAN, on three oxides and TiCoSb, whose gaps reach 2.2 eV, it fell short of all 14 measured coefficients, typically by a third. Our checks add no k-points between the lines that a note describes, so a value can occasionally be off by several times what they show, above all where many bands cross near an edge, as in a supercell."}, "notes": ["Each mass is that of one parabolic band with as many electrons and the same conductivity or Seebeck coefficient.", "The values without an axis are for grains of all orientations side by side.", "While one sign of carrier conducts, the coefficient depends on how the relaxation time changes with energy, and not on its length. The second set of values has scattering in proportion to the density of states, which in doped crystals missed measurements by more, nearly always falling short, and sometimes had the wrong sign.", "Doping only moves the Fermi level in the static crystal's bands, which is crude at 10²¹ per cm³. Phonon drag and polarons are left out, and whether the crystal can be so doped or so heated isn't calculated.", "The remaining notes are on the crystal's structure and ground state.", "The gap in r²SCAN+rVV10 is typically 20 to 30% too narrow, by our tests."], "values": {"net_doping_per_cm3": [1e+18, 1e+19, 1e+20, 1e+21], "seebeck_coefficient_microvolt_per_K": {"300 K": [-487, -296, -147, -66], "600 K": [-636, -439, -255, -106], "900 K": [-706, -509, -314, -138]}, "seebeck_coefficient_with_scattering_by_density_of_states_microvolt_per_K": {"300 K": [-396, -202, -47, 2], "600 K": [-517, -320, -136, -17], "900 K": [-596, -399, -206, -51]}, "seebeck_coefficient_by_axis_microvolt_per_K": {"a": {"300 K": [-483, -292, -145, -81], "600 K": [-642, -446, -263, -120], "900 K": [-717, -520, -326, -150]}, "b": {"300 K": [-469, -279, -148, -70], "600 K": [-637, -441, -260, -107], "900 K": [-709, -511, -317, -138]}, "c": {"300 K": [-507, -313, -148, -52], "600 K": [-631, -434, -246, -97], "900 K": [-697, -499, -305, -129]}}, "conductivity_over_relaxation_time_1e18_per_ohm_m_s": {"300 K": [0.036, 0.35, 3.0, 17], "600 K": [0.023, 0.23, 2.1, 14], "900 K": [0.016, 0.16, 1.5, 12]}, "conductivity_over_relaxation_time_by_axis_1e18_per_ohm_m_s": {"a": {"300 K": [0.026, 0.26, 2.1, 13], "600 K": [0.017, 0.17, 1.6, 11], "900 K": [0.012, 0.12, 1.2, 9.4]}, "b": {"300 K": [0.041, 0.39, 3.0, 20], "600 K": [0.025, 0.24, 2.2, 16], "900 K": [0.017, 0.17, 1.7, 13]}, "c": {"300 K": [0.042, 0.42, 4.0, 19], "600 K": [0.028, 0.28, 2.6, 16], "900 K": [0.019, 0.19, 1.8, 13]}}, "fermi_level_above_the_conduction_band_bottom_eV": {"300 K": [-0.08, -0.01, 0.07, 0.19], "600 K": [-0.24, -0.12, 0.01, 0.17], "900 K": [-0.44, -0.26, -0.08, 0.13]}, "conductivity_mass_in_electron_masses": {"300 K": [0.78, 0.79, 0.93, 1.6], "600 K": [1.2, 1.2, 1.3, 1.9], "900 K": [1.7, 1.8, 1.8, 2.4]}, "seebeck_mass_in_electron_masses": {"300 K": [0.95, 0.98, 1.3, 2.3], "600 K": [1.5, 1.5, 1.6, 1.9], "900 K": [1.7, 1.7, 1.8, 1.8]}, "highest_power_factor_over_relaxation_time_1e10_W_per_m_K2_s": {"300 K": 8.6, "600 K": 19, "900 K": 24}, "doping_at_that_power_factor_per_cm3": {"300 K": 5e+20, "600 K": 5e+20, "900 K": 6e+20}, "seebeck_coefficient_at_that_power_factor_microvolt_per_K": {"300 K": -87, "600 K": -153, "900 K": -177}, "with_a_coefficient_of_at_least_100_microvolt_per_K": {"highest_power_factor_over_relaxation_time_1e10_W_per_m_K2_s": {"300 K": 8.3}, "doping_at_that_power_factor_per_cm3": {"300 K": 3e+20}, "seebeck_coefficient_at_that_power_factor_microvolt_per_K": {"300 K": -101}}, "gap_of_these_bands_eV": 3.79}, "structure": {"cell": {"a": 11.941, "b": 9.478, "c": 8.545}, "sites": [["Ba", "4c", 0.0225, 0.25, 0.1128], ["Ba", "8d", 0.1815, 0.0193, 0.5763], ["Si", "4c", 0.4024, 0.25, 0.8062], ["S", "4c", 0.2266, 0.25, 0.8497], ["S", "4c", 0.2664, 0.25, 0.3178], ["S", "4c", 0.4946, 0.25, 0.0161], ["S", "8d", 0.0554, 0.5644, 0.1851]], "relaxed_in": "r²SCAN+rVV10", "starting_structure": "a measured one from the Crystallography Open Database"}, "ground_state": {"method": "r²SCAN+rVV10", "program": "dft", "energy_above_hull_meV_per_atom": 0, "magnetic_order": "none"}, "notes_on_the_results": {"notes": ["The bands are r²SCAN's, corrected by a fit to HSE06's own levels at 34 k-points. Near the edges the fit misses a point that is left out of it by about 4 meV, on average.", "The bands have a gap of 3.79 eV, against a gap of 3.24 eV in r²SCAN with spin–orbit coupling.", "Within 0.3 eV of their bottom, the conduction bands have minima at Γ (one valley), at Γ (one valley, 0.06 eV higher), at the zone-boundary point k = (0, 0, 0.5) (one valley, shared by 2 bands, 0.14 eV higher) and at Γ (one valley, 0.15 eV higher). Here k is in the reciprocal axes of the conventional cell. Valleys with a barrier of under 15 meV between them count as one. Where two bands cross, the interpolation can make the crossing look like a valley.", "The sums count the calculated bands' states within 1.2 eV of the band edges, with BoltzTraP2's limit on the Fermi function's argument (fd._FD_XMAX) set to 60. For the second set, our script finds the mean squared velocity at each energy in bins of 0.005 meV, on up to eight randomly shifted k-meshes.", "BoltzTraP2 interpolated the bands from 168 k-points that symmetry leaves distinct, and misses further points near the edges by about 3 meV. The crystal's lattice planes lie up to 11.9 Å apart, so each k-point near a band edge was put on a line of 12 across the zone, at right angles to those planes. As a check, the sums were repeated with lines of half as many, and with a Fourier series that is smoother from one line to the next, each time with other random shifts. That changes the given tables of Seebeck coefficients and conductivities by 3% or less, with a coefficient's size taken as at least 86 μV/K and at most 500.", "The highest power factor is sought among the dopings of 10¹⁷ to 10²¹ per cm³ that give the coefficient the carriers' own sign, and leave the Fermi level within 0.5 eV of the gap. At 300 K its coefficient is under 100 μV/K in size, so the carriers' own conduction of heat would leave a poor thermoelectric."]}, "run_times": {"this_property": ["r²SCAN single point (36 atoms, 12 k-points): 18 s on 4 vCPUs (AMD EPYC).", "r²SCAN single point (36 atoms, 54 k-points): 14 s on 16 vCPUs (AMD EPYC).", "r²SCAN single point with band energies, 2 runs (36 atoms, 12 k-points): 11 s (bands at 4 k-points) and 34 s (bands at 47 k-points) on 16 vCPUs (AMD EPYC).", "r²SCAN+SOC single point with band energies, 5 runs (36 atoms, 12 k-points): from 18 s (bands at 4 k-points) to 3.6 min (bands at 37 k-points) on 16 vCPUs, summing to 9.9 min.", "Gaussian-process model of a hybrid's correction to the bands, 3 runs: 1 s each on 4 vCPUs (AMD EPYC), summing to 3 s.", "HSE06+SOC single point with band energies, 5 runs (36 atoms, 4 k-points, bands at 6 k-points, light settings): 3.3 to 6.2 min each on 32 vCPUs (Intel Xeon), summing to 22 min.", "r²SCAN+SOC single point with band energies, 2 runs (36 atoms, 12 k-points, bands at 54 k-points): 5.4 to 17 min each on 16 vCPUs (Intel Xeon).", "BoltzTraP2, band interpolation and Boltzmann transport, 3 runs (36 atoms, 34 bands): from 14 s (88 irreducible k-points) to 24 s (168 irreducible k-points) on 4 vCPUs (AMD EPYC), summing to 58 s.", "BoltzTraP2, band interpolation and search for valleys (36 atoms, 34 bands, 66 irreducible k-points): 2 s on 4 vCPUs (AMD EPYC).", "Together these used 21 vCPU-hours."]}}